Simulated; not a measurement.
{"material": "amorphous Ta₂O₅", "defect": "Y in place of Ta", "method": "These results are calculated by density functional theory, in the hybrid HSE06 unless a key names another functional. The film is modelled by 6 periodic cells, with no surface, which were chosen from 8 for a low energy and a wide gap. First the learned potential PET-MAD-S 1.6 quenched them from the melt at about 70 K/ps, with springs to keep hot anions from pairing. r²SCAN then aged each by keeping whichever of over 100 local disturbances lowered it, and r²SCAN+rVV10 relaxed it to zero stress. Plain r²SCAN then relaxed its atoms once more. Each site is a random Ta atom of a cell. The film only relaxes about the defect, and isn't melted or annealed with it, so an impurity that was there during growth may be bonded otherwise. Our plane-wave PAW DFT code relaxed each charge at fixed volume and spin, first in r²SCAN (500 eV) from distorted starts and from the neighbouring charges' structures, and then in HSE06 (450 eV) from the best of those, at Γ. Spin–orbit coupling and zero-point motion are left out. Charged cells have Kumagai and Oba's correction, and vertical levels that of Gake et al., both in our own code, with the film's dielectric constants from perturbation theory in r²SCAN, at Γ in one to three of its cells.", "known_error": "In our tests, mostly on vacancies, H and main-group guests in oxides and nitrides, a site's thermodynamic level in HSE06 moved by 0.05 eV in VASP at the same structures (root mean square), by 0.2 in a cell four times as large, and by 0.2 with 60% more starts, which moved a mean of six sites by 0.1. Most hardly moved, and a few by 1 eV or more. Those starts moved HSE06's vertical levels by 0.4 eV, and formation energies in both HSE06 and r²SCAN by 0.2, apart from two sites in Si₃N₄. Where we compared them, HSE06's gaps of such cells lay from about 1.5 eV under measured ones (SiO₂ and AlN) to about 1 over (Nb₂O₅), so whether a level near an edge is in a real film's gap isn't settled.", "check_against_measurements": "In HSE06, eleven vertical levels in amorphous oxides were 0.9 eV from measured absorption, photoemission and detrapping energies (root mean square), which misses our bar of 0.6, though an absorption also has the attraction that these leave out. The error in a change was 1.2 eV, against 2.1 for predicting none. HSE06's thermodynamic levels in two silicate glasses failed against redox potentials in melts: under 80% of pairs were in order, and changes were worse than predicting none. A melt compensates each charge and these cells don't, and the errors follow the defect's charge, by about 1 eV for each unit.", "definitions": "A level is the Fermi level at which two relaxed charges are equal in energy, whatever barrier lies between them. A vertical level keeps the atoms of its first charge, and has no attraction between electron and hole. Each method's edges are its own highest filled and lowest empty levels of the same cell with nothing added. They can be tail states, and they and the film's own traps can lie on the miscoordinated atoms that a fast quench leaves. U is the level at which a charge gains an electron less that at which it loses one. It is given only at sites where every carrier is on or beside the defect, and the spin on the Y changes in both steps with no bond between anions made or broken, so its mean needn't be the difference of the mean levels. A carrier counts as spread if under about half of it lies in a sphere of 15 atoms' volume. So small a cell can't hold a shallow, hydrogen-like state. A state with no unpaired electron is spin-restricted. Each method has its own state of each charge, which is the lowest that it found, except that one with a spread carrier has to be 0.7 eV lower to count, and one with a carrier trapped elsewhere 0.5 eV. Charges that weren't tried can be lower, as the film itself can trap further carriers. A bond is any contact within 0.45 Å of the covalent radii's sum that no third atom bridges at over 80°. Formation energies have the Fermi level at the method's own valence edge, and exchange atoms with hcp Y and bcc Ta. They leave out what the glass itself gained, where undoing the defect shows a gain. If the Y held all the change, its formal valence would be the charge plus 5. An atom's spin or share is that in its Voronoi cell.", "charges_tried": ["0", "−1", "−2"], "site": "6 of 6", "place_angstrom": [5.1, 10.8, 1.44], "bonds_of_the_Ta_that_was_there_in_r2scan": "O at 1.84, O at 1.86, O at 1.96, O at 1.96, O at 2.05, O at 2.68 Å", "the_host_cells_atoms_by_number_of_bonds_in_r2scan": {"O": {"2": 54, "3": 21}, "Ta": {"4": 1, "5": 9, "6": 18, "7": 2}}, "structure_before_relaxing_made_from_the_r2scan_host": {"lattice_angstrom": [[11.771, -0.259, -0.158], [-0.258, 11.714, 0.072], [-0.147, 0.063, 10.835]], "positions_angstrom": {"O1": [6.88, 5.65, 2.78], "O2": [3.8, 0.93, 8.19], "O3": [10.75, 1.14, 3.87], "O4": [6.19, 8.53, 7.12], "O5": [8.62, 11.17, 3.33], "O6": [0.07, 5.25, 7.31], "O7": [11.25, 5.93, 4.68], "O8": [5.7, 2.17, 9.89], "O9": [7.59, 6.25, 7.73], "O10": [4.79, 5.9, 7.98], "O11": [0.36, 3.97, 9.86], "O12": [8.88, 4.71, 0.42], "O13": [8.34, 9.63, 6.53], "O14": [4.68, 4.22, 3.54], "O15": [10.03, 8.7, 3.91], "O16": [6.92, 3.32, 1.42], "O17": [3.72, 3.0, 0.75], "O18": [0.02, 7.33, 10.18], "O19": [7.99, 8.76, 2.0], "O20": [2.47, 4.02, 6.28], "O21": [2.38, 10.32, 9.46], "O22": [5.54, 10.63, 3.24], "O23": [1.29, 1.76, 7.26], "O24": [2.24, 11.01, 6.67], "O25": [1.93, 5.25, 3.95], "O26": [4.18, 1.75, 5.39], "O27": [5.2, 10.63, 8.81], "O28": [0.22, 9.36, 5.98], "O29": [8.71, 3.28, 3.51], "O30": [5.91, 9.42, 0.52], "O31": [2.63, 3.12, 8.89], "O32": [11.24, 0.87, 9.79], "O33": [4.19, 6.58, 5.5], "O34": [7.0, 7.18, 4.82], "O35": [10.67, 11.43, 1.7], "O36": [6.95, 1.12, 4.34], "O37": [3.32, 9.97, 1.47], "O38": [2.08, 2.46, 3.25], "O39": [4.24, 0.28, 0.14], "O40": [1.94, 1.11, 10.06], "O41": [7.75, 3.27, 7.35], "O42": [1.88, 0.48, 1.67], "O43": [-0.07, 3.37, 5.35], "O44": [5.27, 11.01, 6.23], "O45": [9.28, 1.61, 5.73], "O46": [8.77, 1.92, 9.84], "O47": [9.37, 9.86, 0.3], "O48": [9.12, 7.62, 10.1], "O49": [10.74, 8.2, 1.55], "O50": [4.25, 6.86, 3.08], "O51": [7.81, 0.35, 7.66], "O52": [9.7, 5.87, 2.59], "O53": [6.9, 6.97, 10.6], "O54": [10.74, 9.3, 8.57], "O55": [1.86, 6.74, 6.01], "O56": [1.03, 7.52, 3.08], "O57": [8.87, 1.57, 1.63], "O58": [0.51, 10.06, 0.28], "O59": [6.21, 4.84, 5.71], "O60": [0.43, 10.75, 3.52], "O61": [9.99, 5.4, 8.98], "O62": [2.64, 8.86, 4.65], "O63": [4.86, 3.24, 7.58], "O64": [4.79, 1.31, 2.74], "O65": [1.16, 0.84, 4.98], "O66": [9.68, 7.58, 6.49], "O67": [11.65, 2.16, 1.5], "O68": [6.76, 0.35, 0.83], "O69": [10.55, 11.29, 6.5], "O70": [6.91, 4.48, 9.39], "O71": [3.49, 8.67, 7.61], "O72": [2.02, 6.32, 8.67], "O73": [3.15, 11.3, 4.21], "O74": [10.78, 2.15, 7.67], "O75": [7.52, 9.66, 9.23], "Ta76": [7.51, 8.73, 10.9], "Ta77": [8.28, 4.61, 2.24], "Ta78": [7.33, 2.0, 0.21], "Ta79": [5.55, 5.86, 4.2], "Ta80": [9.51, 9.79, 2.37], "Ta81": [8.82, 1.89, 7.7], "Ta82": [6.67, 10.31, 7.66], "Ta83": [0.74, 2.27, 9.05], "Ta84": [7.74, 7.66, 6.42], "Ta85": [3.79, 2.84, 2.63], "Ta86": [1.61, 10.39, 4.97], "Ta87": [8.26, 5.8, 9.72], "Ta88": [5.14, 0.19, 4.53], "Ta89": [2.67, 7.04, 4.08], "Ta90": [10.46, 1.18, 0.57], "Ta91": [0.7, 1.01, 3.05], "Ta92": [11.39, 1.3, 5.82], "Ta93": [3.27, 2.45, 6.86], "Ta94": [0.82, 4.99, 5.5], "Ta95": [3.26, 6.86, 7.36], "Ta96": [0.15, 5.69, 9.08], "Ta97": [8.71, 1.35, 3.82], "Ta98": [3.45, 10.6, 8.03], "Ta99": [10.39, 9.36, 6.75], "Ta100": [3.81, 2.0, 9.96], "Ta101": [10.8, 8.6, 10.43], "Ta102": [10.94, 7.14, 3.25], "Ta103": [6.14, 4.61, 7.6], "Ta104": [2.13, 10.98, 0.42], "Y105": [5.1, 10.8, 1.44]}}, "gap_in_hse06_ev": 4.88, "gap_in_r2scan_ev": 3.79, "levels": [{"charges": "0/−1", "above_valence_edge_in_hse06_ev": 2.54, "below_conduction_edge_in_hse06_ev": 2.34, "above_valence_edge_in_r2scan_ev": 1.62, "notes_on_hse06": ["Here the spin changes on the atoms beside the Y, and hardly on the Y itself."]}, {"charges": "−1/−2", "above_valence_edge_in_hse06_ev": 1.48, "below_conduction_edge_in_hse06_ev": 3.4, "above_valence_edge_in_r2scan_ev": 0.69, "notes_on_hse06": ["Here the spin changes on the atoms beside the Y, and hardly on the Y itself."]}, {"charges": "0/−2", "above_valence_edge_in_hse06_ev": 2.01, "below_conduction_edge_in_hse06_ev": 2.87, "above_valence_edge_in_r2scan_ev": 1.15}], "vertical_levels": [{"from_charge": "−1", "to_charge": "−2", "above_valence_edge_in_hse06_ev": 3.48, "below_conduction_edge_in_hse06_ev": 1.39}], "states_in_hse06": [{"charge": "0", "unpaired_electrons": 0, "carriers": "on or beside the defect", "lowest_of_the_charges_tried_at_fermi_levels": "below 2.01 eV", "formation_energy_in_r2scan_ev": 1.83, "bonds_of_the_added_Y": "O at 2.21, O at 2.25, O at 2.28, O at 2.28, O at 2.34, O at 2.37, O at 2.83 Å", "new_bonds_between_anions": ["O27–O30 at 1.41 Å"], "other_minima": [{"uncorrected_energy_over_this_in_hse06_ev": 0.24, "unpaired_electrons": 0}], "unpaired_electrons_tried_in_either_method": [0, 2], "starts": {"HSE06": 2, "r²SCAN": 26}, "largest_force_ev_per_angstrom": 0.04, "relaxed_positions_of_atoms_that_moved_over_0.15_angstrom": {"O1": [7.0, 5.56, 3.01], "O4": [6.33, 8.59, 7.39], "O5": [8.29, 11.23, 3.54], "O8": [5.51, 2.38, 9.69], "O10": [4.83, 5.75, 8.05], "O12": [8.58, 5.59, 0.56], "O13": [8.25, 9.78, 6.41], "O15": [9.66, 8.47, 3.33], "O16": [6.68, 3.73, 1.28], "O18": [0.15, 7.26, 9.81], "O19": [7.39, 9.57, 1.5], "O22": [5.27, 10.63, 3.76], "O24": [2.24, 10.64, 6.62], "O25": [1.82, 5.58, 3.83], "O26": [3.76, 1.34, 5.47], "O27": [5.41, 10.51, 9.07], "O28": [-0.18, 9.56, 5.86], "O29": [8.46, 2.95, 3.29], "O30": [5.88, 9.83, -0.53], "O32": [11.15, 1.02, 9.84], "O34": [6.85, 7.32, 4.86], "O35": [9.2, 11.82, 1.17], "O36": [6.93, 1.15, 4.86], "O37": [3.42, 9.83, 1.45], "O38": [2.1, 2.33, 3.3], "O40": [1.88, 1.0, 9.93], "O41": [7.86, 3.39, 7.29], "O42": [1.62, 0.39, 1.43], "O43": [0.06, 3.33, 5.28], "O44": [5.15, 11.01, 6.6], "O45": [9.36, 1.82, 5.79], "O46": [8.61, 1.92, 9.63], "O47": [9.63, 9.32, 0.56], "O48": [9.17, 7.79, 9.68], "O49": [11.26, 7.3, 1.31], "O51": [7.73, 0.54, 7.43], "O52": [9.79, 5.57, 2.8], "O53": [6.84, 7.35, 10.17], "O54": [10.95, 9.37, 8.65], "O56": [0.96, 8.24, 3.81], "O57": [9.09, 3.08, 0.84], "O58": [0.67, 9.76, 0.35], "O60": [-0.75, 10.98, 2.85], "O61": [9.97, 5.28, 9.09], "O62": [3.07, 8.99, 4.9], "O63": [4.96, 3.14, 7.25], "O64": [4.81, 1.34, 3.04], "O65": [0.81, 0.37, 5.04], "O66": [9.57, 7.76, 6.6], "O67": [11.54, 1.84, 1.69], "O68": [6.88, 0.99, 0.89], "O69": [10.33, 11.47, 6.79], "O71": [3.6, 8.54, 7.8], "O72": [2.08, 6.05, 8.66], "O73": [1.96, 11.11, 3.56], "O75": [7.93, 10.16, 9.1], "Ta76": [7.65, 8.97, 10.54], "Ta78": [7.19, 2.52, 0.0], "Ta80": [9.28, 10.14, 2.34], "Ta82": [6.82, 10.47, 7.58], "Ta86": [1.48, 10.01, 4.92], "Ta87": [8.26, 6.0, 9.59], "Ta88": [5.29, 0.32, 4.75], "Ta89": [2.78, 7.2, 4.29], "Ta90": [10.24, 1.57, 0.44], "Ta91": [0.77, 0.81, 3.05], "Ta95": [3.33, 6.76, 7.47], "Ta96": [0.15, 5.55, 9.0], "Ta97": [8.72, 1.34, 4.09], "Ta99": [10.27, 9.55, 6.95], "Ta101": [10.99, 8.4, 10.44], "Ta104": [2.28, 10.81, 0.46], "Y105": [5.43, 10.85, 1.56]}}, {"charge": "−1", "unpaired_electrons": 1, "carriers": "on or beside the defect", "formation_energy_in_r2scan_ev": 3.44, "correction_included_in_hse06_ev": 0.06, "bonds_of_the_added_Y": "O at 2.18, O at 2.26, O at 2.28, O at 2.32, O at 2.33, O at 2.38 Å", "atoms_with_most_spin": [{"atom": "O30", "spin": 0.9, "from_the_added_atom_angstrom": 2.3, "bonds": "Ta at 2.05, Y at 2.33 Å"}], "other_minima": [{"uncorrected_energy_over_this_in_hse06_ev": 0.13, "unpaired_electrons": 1}, {"uncorrected_energy_over_this_in_hse06_ev": 0.62, "unpaired_electrons": 1}], "unpaired_electrons_tried_in_either_method": [1], "starts": {"HSE06": 5, "r²SCAN": 20}, "largest_force_ev_per_angstrom": 0.021, "relaxed_positions_of_atoms_that_moved_over_0.15_angstrom": {"O3": [10.71, 1.37, 3.84], "O4": [6.26, 8.53, 7.36], "O5": [8.42, 11.49, 3.39], "O6": [0.05, 5.31, 7.12], "O7": [11.28, 5.84, 4.42], "O8": [5.44, 2.41, 9.79], "O12": [8.89, 4.53, 0.41], "O14": [4.57, 4.34, 3.57], "O15": [9.79, 8.59, 3.47], "O16": [6.64, 3.56, 1.44], "O17": [3.55, 2.96, 0.8], "O18": [0.19, 7.25, 9.77], "O19": [7.48, 9.54, 1.67], "O20": [2.51, 3.99, 6.09], "O21": [2.24, 10.31, 9.37], "O22": [5.3, 10.76, 3.54], "O24": [2.36, 10.76, 6.51], "O25": [1.93, 5.57, 3.8], "O26": [3.9, 1.4, 5.44], "O28": [-0.09, 9.57, 5.96], "O29": [8.55, 3.59, 3.83], "O30": [5.79, 8.87, -0.09], "O32": [11.05, 1.05, 9.72], "O35": [9.33, 11.45, 0.85], "O36": [6.99, 1.38, 4.51], "O37": [3.32, 9.78, 1.36], "O40": [1.8, 1.04, 9.92], "O42": [1.74, 0.45, 1.45], "O43": [0.09, 3.36, 5.32], "O44": [5.46, 11.11, 6.35], "O46": [8.68, 2.18, 9.78], "O47": [9.64, 8.98, 0.77], "O48": [9.18, 7.53, 9.8], "O49": [11.48, 7.19, 1.31], "O50": [4.33, 7.04, 3.18], "O51": [7.88, 0.36, 7.81], "O52": [9.5, 5.94, 2.57], "O53": [7.15, 6.79, 10.85], "O54": [10.8, 9.33, 8.74], "O56": [0.99, 8.27, 3.82], "O57": [8.88, 2.25, 1.76], "O58": [0.54, 9.82, 0.39], "O60": [-0.72, 11.07, 2.84], "O61": [10.05, 5.19, 8.99], "O62": [3.11, 9.03, 4.87], "O63": [4.92, 3.18, 7.29], "O64": [4.73, 1.48, 2.98], "O65": [0.72, 0.38, 5.02], "O66": [9.64, 7.72, 6.57], "O67": [11.56, 1.74, 1.52], "O68": [6.82, 0.8, 0.65], "O69": [10.39, 11.47, 6.84], "O71": [3.51, 8.58, 7.77], "O72": [2.13, 6.04, 8.6], "O73": [1.96, 11.16, 3.58], "O74": [10.8, 2.31, 7.6], "O75": [7.64, 9.78, 9.38], "Ta76": [7.67, 8.62, 10.83], "Ta78": [7.13, 2.47, 0.04], "Ta80": [9.3, 10.16, 2.4], "Ta86": [1.51, 10.05, 4.94], "Ta88": [5.42, 0.41, 4.62], "Ta89": [2.78, 7.26, 4.25], "Ta90": [10.15, 1.39, 0.42], "Ta91": [0.79, 0.85, 3.02], "Ta94": [0.89, 5.03, 5.37], "Ta96": [0.2, 5.57, 8.91], "Ta97": [8.79, 1.67, 3.8], "Ta99": [10.28, 9.55, 6.99], "Ta100": [3.64, 1.93, 10.03], "Ta101": [10.98, 8.32, 10.48], "Ta102": [10.93, 7.14, 3.09], "Ta104": [2.18, 10.81, 0.43], "Y105": [5.4, 10.66, 1.36]}}, {"charge": "−2", "unpaired_electrons": 0, "lowest_of_the_charges_tried_at_fermi_levels": "above 2.01 eV", "formation_energy_in_r2scan_ev": 4.14, "correction_included_in_hse06_ev": 0.22, "bonds_of_the_added_Y": "O at 2.22, O at 2.24, O at 2.25, O at 2.27, O at 2.39, O at 2.40 Å", "unpaired_electrons_tried_in_either_method": [0], "starts": {"HSE06": 2, "r²SCAN": 11}, "largest_force_ev_per_angstrom": 0.022, "relaxed_positions_of_atoms_that_moved_over_0.15_angstrom": {"O1": [6.75, 5.79, 2.83], "O3": [10.71, 1.4, 3.82], "O4": [6.32, 8.49, 7.49], "O5": [8.48, 11.46, 3.41], "O6": [0.07, 5.31, 7.12], "O7": [11.32, 5.85, 4.4], "O8": [5.57, 2.25, 9.85], "O11": [0.49, 3.88, 9.81], "O12": [9.08, 4.41, 0.41], "O13": [8.28, 9.69, 6.7], "O14": [4.56, 4.34, 3.6], "O15": [9.85, 8.61, 3.54], "O16": [6.73, 3.49, 1.41], "O18": [0.07, 7.21, 9.76], "O19": [7.5, 9.51, 1.79], "O20": [2.55, 4.03, 6.13], "O21": [2.3, 10.32, 9.3], "O22": [5.26, 10.71, 3.61], "O24": [2.39, 10.81, 6.49], "O25": [1.96, 5.59, 3.82], "O26": [3.96, 1.43, 5.5], "O27": [5.17, 10.54, 9.01], "O28": [-0.05, 9.61, 5.98], "O29": [8.55, 3.56, 3.47], "O30": [5.84, 8.6, 0.18], "O32": [11.12, 0.95, 9.66], "O34": [6.95, 7.28, 4.98], "O35": [9.5, 11.25, 0.78], "O36": [7.04, 1.3, 4.55], "O37": [3.17, 9.67, 1.31], "O39": [4.13, 0.17, 0.14], "O40": [1.85, 1.01, 9.92], "O42": [1.65, 0.35, 1.42], "O43": [0.13, 3.37, 5.31], "O44": [5.36, 11.05, 6.47], "O45": [9.3, 1.76, 5.71], "O47": [9.6, 8.78, 0.88], "O48": [9.05, 7.49, 9.71], "O49": [11.53, 7.16, 1.31], "O50": [4.32, 7.08, 3.22], "O52": [9.49, 6.03, 2.62], "O53": [7.48, 6.51, 11.29], "O54": [10.72, 9.31, 8.72], "O56": [1.01, 8.31, 3.82], "O57": [8.83, 1.86, 1.65], "O58": [0.46, 9.8, 0.27], "O60": [-0.66, 11.04, 2.91], "O61": [10.07, 5.07, 8.96], "O62": [3.11, 9.06, 4.89], "O63": [4.95, 3.21, 7.38], "O64": [4.77, 1.46, 3.08], "O65": [0.73, 0.41, 5.02], "O67": [11.56, 1.74, 1.5], "O68": [6.72, 0.55, 0.83], "O69": [10.36, 11.49, 6.81], "O71": [3.55, 8.59, 7.75], "O72": [2.13, 6.07, 8.64], "O73": [2.03, 11.24, 3.6], "O74": [10.81, 2.3, 7.61], "O75": [7.66, 9.76, 9.54], "Ta76": [7.48, 8.47, 11.02], "Ta77": [8.17, 4.82, 2.07], "Ta78": [7.2, 2.16, 0.22], "Ta80": [9.34, 10.12, 2.41], "Ta82": [6.72, 10.3, 7.99], "Ta86": [1.53, 10.11, 4.94], "Ta87": [8.45, 5.62, 9.75], "Ta88": [5.45, 0.33, 4.73], "Ta89": [2.78, 7.3, 4.28], "Ta90": [10.22, 1.24, 0.37], "Ta91": [0.79, 0.85, 3.01], "Ta94": [0.92, 5.05, 5.38], "Ta96": [0.23, 5.54, 8.92], "Ta97": [8.78, 1.67, 3.73], "Ta99": [10.27, 9.56, 6.97], "Ta100": [3.74, 1.85, 10.05], "Ta101": [10.85, 8.3, 10.47], "Ta102": [10.98, 7.17, 3.08], "Ta104": [2.12, 10.76, 0.34], "Y105": [5.3, 10.39, 1.41]}}]}